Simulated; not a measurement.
{"series": "Capture at the (-1/-2) level of Fe on a group-IV site, in several hosts", "what_changes": "the host", "about": "These values are gathered from the members' own records, and the series may have further members that aren't given here. A pair of members is compared in the methods that have both. The methods disagree on it if two put it in opposite orders, each by more than any stated margin, and it's otherwise too close to tell if one is within that margin. Signs are counted likewise. A percentage is null where the mean size is within the margin. Agreement between methods doesn't show that they're right.", "quantities": [{"quantity": "the level above the valence band, in eV", "methods_and_checks": ["DFT, in supercells of 120 to 224 sites, with the screened hybrid HSE06, r²SCAN with 1/ε∞ of exact exchange (DD-r²SCAN), the middle-range hybrid HISS and plain r²SCAN. Each has its own band edges and its own curves, along the line between the two charges' minima. A small v is a vacancy. HSE06's levels passed their lab check, missing 55 measured ones, mostly in Si, Ge and GaN, by 0.13 eV on average (10% of the gap), while HISS's and r²SCAN's failed it. HSE06's differences within a host missed by 0.14 eV, nearly their own mean size, its only three in oxides were about 0.4 eV too shallow, and no gate oxide or silicon nitride was checked."], "members": [{"member": "Fe_Ge in germanium", "note": "It's outside the gap in r²SCAN.", "HSE06": 0.49, "DD-r²SCAN": 0.61, "HISS": 0.45, "r²SCAN": 0.5}, {"member": "Fe_Si in SiGe, ordered as zinc blende (the real alloy is random)", "note": "It's outside the gap in r²SCAN.", "HSE06": 0.88, "DD-r²SCAN": 1.02, "HISS": 0.87, "r²SCAN": 0.87}, {"member": "Fe_Si in 4H-SiC", "note": "It lies on the hexagonal site of Si. It's outside the gap in r²SCAN.", "HSE06": 2.85, "DD-r²SCAN": 3.12, "HISS": 2.95, "r²SCAN": 2.63}], "agreement": {"all methods": {"on_each_member's_sign": {"agree": 3, "disagree": 0}, "on_each_pair's_order": {"agree": 3, "disagree": 0}}, "DD-r²SCAN against HSE06": {"on_each_member's_sign": {"agree": 3, "disagree": 0}, "on_each_pair's_order": {"agree": 3, "disagree": 0}, "mean_difference": 0.177, "mean_absolute_difference_as_percent_of_the_mean_size": 12.6, "mean_absolute_difference_in_changes_between_members_as_percent_of_their_mean_size": 6.4}, "HISS against HSE06": {"on_each_member's_sign": {"agree": 3, "disagree": 0}, "on_each_pair's_order": {"agree": 3, "disagree": 0}, "mean_difference": 0.0167, "mean_absolute_difference_as_percent_of_the_mean_size": 3.6, "mean_absolute_difference_in_changes_between_members_as_percent_of_their_mean_size": 5.9}, "r²SCAN against HSE06": {"on_each_member's_sign": {"agree": 3, "disagree": 0}, "on_each_pair's_order": {"agree": 3, "disagree": 0}, "mean_difference": -0.0733, "mean_absolute_difference_as_percent_of_the_mean_size": 5.7, "mean_absolute_difference_in_changes_between_members_as_percent_of_their_mean_size": 9.7}}}, {"quantity": "the mean of the two charges' relaxation energies, in eV", "methods_and_checks": ["DFT, in supercells of 120 to 224 sites, with the screened hybrid HSE06, r²SCAN with 1/ε∞ of exact exchange (DD-r²SCAN), the middle-range hybrid HISS and plain r²SCAN. Each has its own band edges and its own curves, along the line between the two charges' minima. A small v is a vacancy. These missed their lab check: 20 in HSE06, mostly in GaN, were too large by 0.17 eV on average (53% of their mean), as an offset and not a factor, though changes within a host were good to 28%."], "members": [{"member": "Fe_Ge in germanium"}, {"member": "Fe_Si in SiGe, ordered as zinc blende (the real alloy is random)"}, {"member": "Fe_Si in 4H-SiC", "note": "It lies on the hexagonal site of Si.", "HSE06": 0.27, "DD-r²SCAN": 0.27, "HISS": 0.31, "r²SCAN": 0.22}]}, {"quantity": "the classical barrier to capturing an electron, in eV, where the level is in the gap and the curves give one under 2.5", "methods_and_checks": ["DFT, in supercells of 120 to 224 sites, with the screened hybrid HSE06, r²SCAN with 1/ε∞ of exact exchange (DD-r²SCAN), the middle-range hybrid HISS and plain r²SCAN. Each has its own band edges and its own curves, along the line between the two charges' minima. A small v is a vacancy. These missed their lab check: half of 16 in HSE06 were 0.12 to 2.3 eV where the measured activation energy is under 0.09, so a high one doesn't show that the real capture is slow."], "members": [{"member": "Fe_Ge in germanium", "DD-r²SCAN": 0.01}, {"member": "Fe_Si in SiGe, ordered as zinc blende (the real alloy is random)", "DD-r²SCAN": 0.01}, {"member": "Fe_Si in 4H-SiC", "note": "It lies on the hexagonal site of Si.", "HSE06": 0.0, "DD-r²SCAN": 0.01}]}]}